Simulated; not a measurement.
{"step": "Si–H + H in a bond of the channel → bare Si + H₂, in a cell of charge +1", "site": "a dangling bond on Si, backed by three C", "place": "0.8 Å into the 4H-SiC from interface 1, 4H-SiC(11-20) under SiO₂", "stack": "SiO₂ on 4H-SiC(11-20)", "series": ["H that takes the H off one passivated site (at H162, a dangling bond on Si, backed by three C) in a stack of SiO₂ on 4H-SiC(11-20), by that H", "the step X–H + H in a bond of the channel → bare X + H₂, in a cell of charge +1 (X is the site's own atom), at the dangling bonds in a stack of SiO₂ on 4H-SiC(11-20)"], "model": "The clean cell has 247 atoms and is 10.7 × 10.1 Å in the plane. It repeats 15 Å of 4H-SiC and 11 Å of amorphous SiO₂, with no vacuum. In the plane the 4H-SiC has r²SCAN's lattice constant (a = 3.078 Å). The film is one small, fully bonded network of about 2.2 g/cm³, which stands in for the glass. Interface 1 has seven Si–O, four C–Si and three C–O bonds to the film. Interface 2 has seven Si–O, five C–Si and two C–O bonds to the film. The cell is one of 48 networks that were annealed by switching bonds under a model of springs, with four H atoms on chosen sorts of site. The learned potential PET-MAD relaxed the lowest, and r²SCAN chose among eight for a low energy, a clean gap, a small field in the channel and a usual density. The cell was aged until 47 anneals and pushes with PET-MAD proposed nothing that r²SCAN put 0.01 eV lower. r²SCAN then relaxed its atoms and its period. A real interface has many local structures, and this is only one.", "method": "Plane-wave PAW DFT in our DFT code, with waves that fade out about a cutoff of 510 eV and end at 561, the one k-point (¼, ¼, ¼) and 0.01 eV of Gaussian smearing. A model of springs sketched routes for this step, with its possible partners and the sides from which they meet. A learned potential followed those, and proposed 4 routes. The meta-GGA r²SCAN took a single point at each one's top, and relaxed the ends of the lowest 3, with all atoms free in a fixed lattice. It ran a climbing-image nudged elastic band of five inner images on 2 of them, and the one with about the lowest top is given, with a preference for the named bonds and for low ends. The screened hybrid HSE06 then relaxed that route's ends and band again. The values in the double range-separated hybrid HISS are single points on HSE06's structures. A charge's periodic images are removed by this study's own solution of Komsa and Pasquarello's model for layered dielectrics. A band edge is the bulk's in the same functional, lined up by the potential in its layer. Every functional's start, top and end were solved with a search for lower electronic states. This is one step at one site of one model, and another mechanism can be lower. The energies have no vibrations, tunnelling or temperature.", "known_errors": "Against 10 measured activation energies of H₂'s reaction with dangling bonds and of the H's loss, with zero-point terms, HSE06 was 0.35 eV off on average (16% of their size). That missed our marks, but beat predicting no change between like cases. The others' mean misses were: HISS 0.36 eV (17%), r²SCAN 0.39 eV (18%). At the Si and Ge of a channel, its barriers counted from H₂ in the gas were on average 0.33 eV too low (21%), and its energies to free an H atom 0.48 eV too high (18%). Some of the measured barriers count from H₂ dissolved in the oxide, which could move that first error by 0.1 eV (6%) either way. Those are all in Si, SiGe, SiC or SiO₂, and no other material's, passivant's or step's energy was checked. In 162 cases drawn at random, a wider search from another seed found a top over 0.1 eV lower in r²SCAN for 11, by up to 1.05 eV (65% of its barrier). In 124 cases, VASP's r²SCAN barrier on the same structures differed by 0.01 eV on average (0.9%). A site alone was relaxed once from the clean stack's structure, with no search for lower forms. ", "notes": ["In HSE06 and r²SCAN H249 starts on C148 alone, and not midway in a bond.", "In HSE06 and r²SCAN the end's H₂ is stretched, so it is bound to the site and not free.", "In HSE06 and r²SCAN an atom over 5 Å away moves by over 0.4 Å between the ends, so the energies may include a change in the stack itself."], "conventions": "The reaction energy is the end's less the start's. Each is this route's own local minimum, with the reactants or the products side by side, and their lowest form can lie well under it. Atoms keep their numbers in the clean stack, but for added ones and the site's own H, which follow those, and z runs across the layers. Each near atom is given in one periodic image, so a bond may cross the cell's edge. An IAO charge is an atom's charge in our DFT code's intrinsic atomic orbitals. This thin cell's gap is wider than the bulk's, so it can hold a carrier on atoms that it would leave in a thick layer.", "bonds_in_HSE06": {"broken": ["C148–H249", "Si149–H248"], "formed": ["Si129–C148", "H248–H249"]}, "barrier_eV": {"HSE06": 1.07, "HISS": 1.27, "r²SCAN": 1.06}, "reverse_barrier_eV": {"HSE06": 0.84, "HISS": 0.98, "r²SCAN": 0.78}, "reaction_energy_eV": {"HSE06": 0.23, "HISS": 0.28, "r²SCAN": 0.28}, "eV over the neutral dangling bond alone, H₂ in the gas and a hole at the valence edge of 4H-SiC": {"start": {"HSE06": -2.02, "HISS": -2.4, "r²SCAN": -1.62}, "top": {"HSE06": -0.95, "HISS": -1.14, "r²SCAN": -0.56}, "end": {"HSE06": -1.79, "HISS": -2.12, "r²SCAN": -1.34}}, "agreement_of_the_functionals": {"spread_of_the_barrier": "0.21 eV, or 20% of HSE06's barrier", "all_give_the_reaction_energy_one_sign": true}, "paths": {"HSE06": {"distance_along_it_angstrom": [0.0, 0.58, 1.16, 1.73, 2.32, 2.86, 3.41], "uncorrected_energy_eV": [0.0, 0.05, 0.3, 1.03, 0.57, 0.29, 0.2], "lengths_angstrom": {"Si129–C148": [2.71, 2.59, 2.29, 2.06, 1.96, 1.94, 1.92], "Si129–H249": [1.93, 1.87, 1.99, 2.19, 2.51, 2.87, 3.2], "C148–H249": [1.12, 1.12, 1.13, 1.52, 2.08, 2.42, 2.74], "Si149–H248": [1.48, 1.48, 1.49, 1.65, 1.88, 1.94, 1.97], "H248–H249": [2.17, 2.08, 1.65, 0.97, 0.78, 0.78, 0.78]}}, "r²SCAN": {"distance_along_it_angstrom": [0.0, 0.12, 1.17, 1.74, 2.32, 2.85, 3.39], "uncorrected_energy_eV": [0.0, 0.01, 0.34, 1.02, 0.61, 0.33, 0.25], "lengths_angstrom": {"Si129–C148": [2.72, 2.72, 2.3, 2.07, 1.97, 1.94, 1.92], "Si129–H249": [1.92, 1.88, 2.02, 2.23, 2.54, 2.9, 3.2], "C148–H249": [1.12, 1.13, 1.13, 1.53, 2.08, 2.42, 2.73], "Si149–H248": [1.48, 1.48, 1.49, 1.66, 1.88, 1.94, 1.98], "H248–H249": [2.19, 2.23, 1.62, 0.96, 0.78, 0.78, 0.78]}}}, "hydrogen's_vibrations_in_r²SCAN": {"moving_atoms_with_all_others_held": ["H248", "H249"], "harmonic_modes_per_cm": {"start": [755, 767, 861, 1183, 2202, 2605], "top": ["688i", 607, 1016, 1166, 1473, 1717], "end": [245, 415, 479, 600, 793, 3919]}, "zero_point_energy_to_add_eV": {"barrier": {"H": -0.148, "D": -0.105}, "reverse_barrier": {"H": -0.029, "D": -0.021}, "reaction_energy": {"H": -0.119, "D": -0.084}}}, "rates": {"about": "Estimates as (kT/h) exp(−barrier/kT), with any zero-point term above, and with no entropy or tunnelling. They are for atoms that already lie as at that end, so the supply of a reactant isn't in them. A barrier under 0.15 eV has none, nor has a path with no top between its ends, or an end that is held or that lies over a dip. The isotope ratio is from the harmonic partition functions of the modes above. An error of 0.1 eV is a factor of 18 at 125 °C, and of 6 at 400 °C.", "forward at 125 °C": {"log10_per_second": {"HSE06": 1.2, "HISS": -1.3, "r²SCAN": 1.4}, "spread_in_decades": 2.7, "rate_over_that_with_D_for_every_moving_H": 3.7}, "forward at 400 °C": {"log10_per_second": {"HSE06": 6.2, "HISS": 4.7, "r²SCAN": 6.3}, "spread_in_decades": 1.6, "rate_over_that_with_D_for_every_moving_H": 2.3}, "reverse at 125 °C": {"log10_per_second": {"HSE06": 2.7, "HISS": 0.9, "r²SCAN": 3.4}, "spread_in_decades": 2.5, "rate_over_that_with_D_for_every_moving_H": 2.2}, "reverse at 400 °C": {"log10_per_second": {"HSE06": 7.1, "HISS": 6.0, "r²SCAN": 7.5}, "spread_in_decades": 1.5, "rate_over_that_with_D_for_every_moving_H": 2.0}}, "electrons_in_HSE06": {"gap of 4H-SiC, eV": 3.13, "start": {"iao_charges": {"H248": -0.09, "H249": 0.13, "Si149": 0.93, "Si129": 1.14, "C148": -0.44}, "localised orbitals over the valence edge of 4H-SiC": [{"eV": 2.59, "spin": "both", "filling": 0.0, "largest_shares": {"Si129": 0.26, "H249": 0.07, "C116": 0.06, "Si97": 0.05}}]}, "top": {"iao_charges": {"H248": -0.03, "H249": 0.21, "Si149": 1.06, "Si129": 1.04, "C148": -0.57}, "localised orbitals over the valence edge of 4H-SiC": [{"eV": 2.89, "spin": "both", "filling": 0.0, "largest_shares": {"H249": 0.13, "Si149": 0.12, "H248": 0.09, "C148": 0.07}}]}, "end": {"iao_charges": {"H248": 0.08, "H249": 0.1, "Si149": 1.15, "Si129": 1.04, "C148": -0.61}, "localised orbitals over the valence edge of 4H-SiC": [{"eV": 2.99, "spin": "both", "filling": 0.0, "largest_shares": {"Si149": 0.22, "Si131": 0.06, "H249": 0.05, "Si117": 0.05}}]}}, "ends_in_HSE06": {"start": [{"atom": "H248", "bonds_angstrom": {"Si149": 1.48}}, {"atom": "H249", "bonds_angstrom": {"C148": 1.12}}, {"atom": "Si149", "bonds_angstrom": {"H248": 1.48, "C136": 1.838, "C156": 1.868, "C150": 1.901}, "bond_angles_degrees": [103.0, 108.1, 108.6, 109.4, 113.2, 114.4]}, {"atom": "Si129", "bonds_angstrom": {"C136": 1.795, "C116": 1.811, "C130": 1.818}, "bond_angles_degrees": [112.8, 118.0, 120.3]}, {"atom": "C148", "bonds_angstrom": {"H249": 1.12, "O205": 1.419, "Si147": 1.904, "Si157": 1.938}, "bond_angles_degrees": [103.0, 103.4, 107.4, 111.8, 112.3, 118.5]}], "end": [{"atom": "H248", "bonds_angstrom": {"H249": 0.777}}, {"atom": "H249", "bonds_angstrom": {"H248": 0.777}}, {"atom": "Si149", "bonds_angstrom": {"C136": 1.763, "C156": 1.829, "C150": 1.834}, "bond_angles_degrees": [107.2, 119.9, 122.8]}, {"atom": "Si129", "bonds_angstrom": {"C136": 1.869, "C116": 1.891, "C130": 1.894, "C148": 1.92}, "bond_angles_degrees": [104.0, 107.4, 109.6, 111.1, 111.5, 112.8]}, {"atom": "C148", "bonds_angstrom": {"O205": 1.474, "Si157": 1.884, "Si147": 1.903, "Si129": 1.92}, "bond_angles_degrees": [99.3, 104.8, 108.4, 109.6, 110.5, 123.4]}]}, "near_atoms_in_HSE06_angstrom": {"start": {"H249": [-0.76, 0.34, -0.37], "H248": [1.14, 0.04, 0.63], "C148": [-1.71, -0.1, 0.03], "O205": [-1.63, 0.16, 1.42], "Si149": [1.89, 0.57, -0.53], "Si129": [-0.53, 0.82, -2.23], "C136": [1.06, 0.01, -2.07], "Si147": [-1.68, -1.96, -0.35], "Si135": [1.07, -1.89, -1.97], "O241": [1.32, -2.64, 0.82], "O198": [-1.17, -2.79, 0.95], "C150": [2.03, 2.46, -0.37], "O242": [-0.76, 2.91, 0.82], "C130": [-0.61, 2.62, -1.95], "C154": [2.0, -2.59, -0.47], "Si157": [-3.39, 0.72, -0.47], "Si189": [-2.98, 0.82, 2.12], "C156": [3.66, 0.0, -0.4], "C116": [-1.59, 0.05, -3.48], "O206": [3.72, 0.63, 0.91], "O197": [-4.09, 0.41, 0.99], "Si181": [3.3, 2.23, 1.05], "Si117": [2.01, 0.66, -3.56], "Si139": [-2.42, 3.21, -2.01], "Si131": [2.91, 3.13, -1.96], "Si113": [0.26, 3.22, -3.53], "Si137": [4.65, 0.66, -1.91], "Si97": [-0.66, 0.68, -5.07]}, "top, those over 0.1 Å from the start": {"H249": [0.0, 0.0, 0.0], "H248": [0.84, 0.05, 0.48], "C148": [-1.5, -0.02, -0.22], "O205": [-1.43, 0.4, 1.17], "Si149": [1.89, 0.62, -0.66], "Si129": [-0.67, 0.73, -1.95], "O242": [-0.75, 3.0, 0.87], "Si189": [-2.79, 0.81, 2.04], "O197": [-3.92, 0.31, 0.96]}, "end, those over 0.1 Å from the start": {"H249": [0.79, 0.22, 0.88], "H248": [1.44, -0.2, 0.97], "C148": [-1.64, 0.01, -0.37], "O205": [-1.33, 0.41, 1.01], "Si149": [1.97, 0.67, -0.72], "Si129": [-0.72, 0.7, -1.9], "Si147": [-1.68, -1.89, -0.45], "O198": [-1.14, -2.63, 0.9], "O242": [-0.74, 3.03, 0.87], "Si189": [-2.65, 0.78, 2.0], "O197": [-3.88, 0.31, 1.02]}}, "other_routes_in_r²SCAN": ["Its top lies 0.04 eV under the given one's, and in it Si153–O241 also breaks."], "run_times": ["r²SCAN relaxation in our DFT code (247 atoms): 31 s on 16 vCPUs (AMD EPYC).", "r²SCAN single point with a search for lower states in our DFT code, 5 runs (246 to 248 atoms): 76 to 154 s each on 16 vCPUs (AMD EPYC, Intel Xeon).", "sketches of the reaction's routes from a model of springs: 5 s on 2 vCPUs (AMD EPYC).", "searches for saddles and their ends with a learned potential, and not DFT (248 atoms): 46 s on one shared H100.", "r²SCAN single point in our DFT code, 4 runs (248 atoms): 31 to 122 s each on 16 vCPUs (AMD EPYC, Intel Xeon).", "r²SCAN relaxation of a reaction's end in our DFT code, 7 runs (246 to 248 atoms): 53 to 141 s each on 16 vCPUs (AMD EPYC, Intel Xeon, Intel Xeon 6975P-C).", "r²SCAN elastic band in our DFT code, 2 runs (248 atoms): 452 to 519 s each on 16 vCPUs (AMD EPYC).", "HSE06 relaxation in our DFT code (247 atoms): 183 s on 16 vCPUs (AMD EPYC).", "HSE06 single point with a search for lower states in our DFT code, 2 runs (246 to 247 atoms): 29 s each on one H200.", "HSE06 relaxation of a reaction's end in our DFT code, 2 runs (248 atoms): 11 to 12 s each on one H100.", "HSE06 elastic band in our DFT code (248 atoms): 3,540 s on 16 vCPUs (Intel Xeon).", "HSE06 single point with a search for lower states in our DFT code, 3 runs (248 atoms): 28 to 31 s each on one H100.", "HSE06 relaxation of a reaction's end in our DFT code (246 atoms): 13 s on one H200.", "HISS single point with a search for lower states in our DFT code, 3 runs (248 atoms): 45 to 54 s each on one H100.", "HISS single point with a search for lower states in our DFT code, 2 runs (246 to 247 atoms): 39 to 47 s each on one H200.", "r²SCAN displacements of hydrogen in our DFT code, 3 runs (248 atoms): 248 to 448 s each on 16 vCPUs (Intel Xeon)."]}